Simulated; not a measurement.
{"formula": "MgHgS2", "space_group": "P3m1", "property": "orbital make-up of the electronic states", "method": {"name": "r²SCAN, with Löwdin's projections of the states", "program": "our DFT code", "known_error": "In our tests on 61 crystals, our DFT code and VASP agreed within 0.05 eV on a centre and 1 point on a share nine times in ten, but another choice of orbitals often changes a share by 10 to 60% of itself, and typically moves a centre by 0.1 eV, or by 0.3 for an early metal's d and 0.7 for a metal's p."}, "notes": ["Our DFT code projects the states on free atoms' orbitals, made orthogonal by Löwdin's method, and our own script averages over energy, so counts and shares are approximate.", "A shell's centre is the mean energy of the middle 80% of its filled states, over all its element's atoms, and its marks are the means around their 10% and 90% points. Its count includes its share of the bonds, so a formally empty shell has one too.", "Energies are from the valence-band top, and states are counted down to −17 eV. A shell may have gaps between its marks, so its centre is a mean and needn't be a level. Weight in a distant band can pull a mark far out, and the centre too.", "The shares of the highest filled and the lowest empty state are means over any states that are degenerate with them. Those within 0.3 eV can differ, since a flatter band nearby can outweigh that state.", "These states are calculated without spin–orbit coupling, which would split Hg 5d."], "caution": "Some of these results are doubtful; see the notes after them.", "values": {"filled_shells": {"Hg 5d": {"electrons_per_atom": 10.0, "centre_eV": -6.18, "lower_mark_eV": -6.6, "upper_mark_eV": -4.4}, "S 3p": {"electrons_per_atom": 5.3, "centre_eV": -2.28, "lower_mark_eV": -5.2, "upper_mark_eV": -0.8}}, "shares_within_0.3_eV_of_the_valence_band_top_percent": {"S 3p": 85, "Hg 5d": 13, "the rest": 3}, "shares_within_0.3_eV_of_the_conduction_band_bottom_percent": {"S 3p": 20, "Hg 5d": 1, "the rest": 79}, "shares_of_the_highest_filled_state_percent": {"S 3p": 86, "Hg 5d": 13, "the rest": 2}, "shares_of_the_lowest_empty_state_percent": {"S 3p": 13, "the rest": 87}}, "structure": {"cell": {"a": 4.108, "c": 6.66}, "sites": [["Mg", "1a", 0, 0, 0], ["Hg", "1b", "1/3", "2/3", 0.4892], ["S", "1a", 0, 0, 0.6309], ["S", "1b", "1/3", "2/3", 0.105]], "relaxed_in": "r²SCAN", "starting_structure": "a calculated one from the Open Quantum Materials Database"}, "ground_state": {"method": "r²SCAN", "program": "our DFT code", "energy_above_hull_meV_per_atom": 40, "magnetic_order": "none"}, "notes_on_the_results": {"notes": ["The rest of the states lies in shells that aren't named, such as most elements' outer s, or in no orbital, as between the atoms. At the conduction-band bottom it is so large that the named shells are a poor description. Most metals' empty p shells aren't projected on, so their neighbours' counts and shares take in part of that weight.", "The remaining notes are on the crystal's structure and ground state.", "Another structure of this formula, one from Alexandria in space group Pna2_1, lies 5 meV per atom below the crystal.", "Without spin–orbit coupling, a narrow gap in r²SCAN of a compound of Sb, Te, Hg or Tl can be too wide as well as too narrow."]}, "run_times": {"this_property": ["Our DFT code, r²SCAN single point with density of states (4 atoms, 196 k-points, 2,304-point k-mesh for the density of states): 16 s on 4 vCPUs (AMD EPYC)."]}}